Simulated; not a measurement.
{"formula": "MnPdGe", "space_group": "P-62m", "property": "surface energy and work function", "of": {"face": "(1 0 -1 0)", "termination": "Mn, with Ge at 0.45 Å beneath it as cut"}, "method": {"name": "r²SCAN on a slab", "program": "dft", "known_error": "In our r²SCAN tests on four faces of Fe and Ni, work functions were 0.25 to 1.0 eV too low, and Fe's mean surface energy matched measurement; other magnets' are untested."}, "notes": ["The slab was started in the crystal's magnetic order, and no other was tried at the face.", "The surface stress is rough: in our test on one face of a metal, it went from 0.8 to 1.9 N/m with the mesh and the thickness.", "The moments are sizes, for each element's outermost atoms, however deep those lie. Each is within a sphere whose radius is about 0.4 of its atom's shortest bond, so a change in that bond at the face changes the value by that alone.", "The cut breaks 16.5 Mn–Ge (2.71 Å), 16.5 Mn–Pd (2.84 Å) and 8.3 Pd–Ge (2.48 Å) bonds per nm², for the two new faces together.", "The slab is bare and stoichiometric. A learned potential (PET-OMat) chose its cut and starting positions, from which r²SCAN relaxed it. A reconstruction may have been missed, and no other thickness was tried.", "The remaining notes are on the crystal's structure and ground state.", "r²SCAN can give a metal moments that are too large, or that the real one lacks, and can choose the wrong order.", "r²SCAN's large moments on Mn made several metals' volumes over 5% too large in our tests."], "structure": {"cell": {"a": 6.617, "c": 3.653}, "sites": [["Mn", "3f", 0.4112, 0, 0], ["Pd", "3g", 0.7396, 0, 0.5], ["Ge", "1a", 0, 0, 0], ["Ge", "2d", "1/3", "2/3", 0.5]], "relaxed_in": "r²SCAN", "starting_structure": "a measured one from the Crystallography Open Database", "slab": {"atoms": 18, "thickness_A": 11.5, "surface_cell": {"a": 3.65, "b": 6.62, "gamma": 90.0}}}, "values": {"surface_energy_J_per_m2": 1.38, "work_function_eV": 4.39, "tensile_surface_stress_averaged_over_directions_N_per_m": 1.5, "outer_atoms_move_out_from_slab_middle_A": {"Mn": -0.24}, "moment_within_spheres_of_topmost_atoms_μB": {"Mn": 4.01}, "their_moment_within_spheres_in_the_crystal_μB": {"Mn": 3.9}}, "ground_state": {"method": "r²SCAN", "program": "dft", "energy_above_hull_meV_per_atom": 0, "magnetic_order": "ferromagnetic"}, "run_times": {"this_property": ["The learned potential PET-OMat, first guess at the structure, which DFT may not use (9 atoms): 8 s on 4 vCPUs (AMD EPYC).", "The learned potential PET-OMat, screening and relaxations of candidate slabs, 3 runs (at most 96 atoms): from 21 s (1 face) to 2.9 min (11 faces) on 16 vCPUs (Intel Xeon), summing to 4.2 min.", "r²SCAN relaxation in a fixed cell, 3 runs (spin-polarised, cell with vacuum): from 65 s (27 atoms, 36 k-points, 5 steps) to 3.1 min (45 atoms, 25 k-points, 5 steps) on 16 vCPUs (AMD EPYC), summing to 5.8 min.", "r²SCAN single point (45 atoms, 64 k-points, spin-polarised, cell with vacuum): 9 s on one H100 GPU.", "r²SCAN single point (9 atoms, 1,728 k-points, spin-polarised): 5.2 min on 4 vCPUs (Intel Xeon 6975P-C).", "r²SCAN single point, 4 runs (spin-polarised): from 25 s (9 atoms, 1,458 k-points) to 97 s (18 atoms, 135 k-points, cell with vacuum) on 16 vCPUs (AMD EPYC), summing to 4.8 min.", "Together these used 4.3 vCPU-hours and 9 s of an H100.", "These runs were for 3 cuts of its faces together."]}}